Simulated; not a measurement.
{"formula": "SrCaMnTiO6", "space_group": "P2_1", "property": "spontaneous polarisation and its reversal", "method": {"name": "r²SCAN+U (U = 1.7 eV on Mn and 1.4 eV on Ti), by the Berry phase along a path from a relaxed non-polar structure, at 0 K", "program": "The DFT code, with our own scripts for that structure, the path, the branch and the barrier", "known_error": "In our tests on 22 ferroelectric phases, the polarisation at 0 K was typically 28% from the one measured at finite temperature and usually too high, by half or more in all five with barriers under 5 meV per atom. At worst it was 6.6 times the measured one in SrBi₂Ta₂O₉ and 3.5 times in Sn₂P₂S₆, or 1.9 and 2.3 times other published values, which we took up only after seeing those misses. No measurement tests the barrier or the field."}, "notes": ["The polarisation is the change from the reference, a non-polar structure halfway to the reversed crystal, on the one branch that the Berry phase follows over 6 points of a path from there to the crystal, which are interpolated and not relaxed. It is the charge that this route carries, and one that moves other atoms, or turns whole molecules, can give another size or the opposite sign.", "The reference was relaxed with its symmetry held, and is given with its own axes, origin and order of sites.", "The ideal field comes from the path's steepest slope of the energy against the polarisation, with the whole crystal turning over at once. Real crystals switch at far lower fields, by moving the walls between domains, if they don't break down first.", "References were sought only in the cell of the crystal's magnetic order. An antipolar order that needs a larger cell wasn't tried, and could lie far lower, even below the crystal.", "The remaining notes are on the crystal's structure and ground state.", "In our tests on oxides, the gap in r²SCAN with a U missed measured ones by 0.5 eV on average, and was about as often too wide as too narrow.", "r²SCAN+U can choose the wrong magnetic order, or give one to a crystal that really has none."], "caution": "Some of these results are doubtful; see the notes after them.", "structure": {"cell": {"a": 5.402, "b": 5.393, "c": 7.624, "beta": 90.04}, "sites": [["Sr", "2a", 0.2471, 0, 0.0005], ["Ca", "2a", 0.2523, 0.9666, 0.4998], ["Mn", "2a", 0.2484, 0.4877, 0.2539], ["Ti", "2a", 0.2484, 0.4871, 0.745], ["O", "2a", 0.0177, 0.7631, 0.7679], ["O", "2a", 0.0239, 0.7562, 0.2323], ["O", "2a", 0.1925, 0.4976, 0.4963], ["O", "2a", 0.2898, 0.4872, 0.0034], ["O", "2a", 0.474, 0.2203, 0.2827], ["O", "2a", 0.4827, 0.2139, 0.7172]], "relaxed_in": "r²SCAN+U (U = 1.7 eV on Mn and 1.4 eV on Ti)", "starting_structure": "a calculated one from the Materials Project"}, "values": {"spontaneous_polarisation_μC_per_cm2": 4.2, "switching_barrier_upper_bound_meV_per_atom": 1.3, "polar_well_depth_upper_bound_meV_per_atom": 0.3, "ideal_switching_field_upper_bound_MV_per_cm": 18.2, "its_components_along_the_axes_μC_per_cm2": {"b": -4.2}, "quanta_between_branches_μC_per_cm2": {"b": 38.9}, "shifts_along_the_polarisation_Å": {"Sr": -0.06, "Ca": 0.12, "Mn": 0.01, "Ti": 0.01, "O1": -0.1, "O2": -0.11, "O3": -0.04, "O4": 0.01, "O5": 0.12, "O6": 0.12}, "reference_band_gap_eV": 1.82, "reference_energy_above_the_crystal_meV_per_atom": 0.3, "reference_structure": {"space_group": "P-1", "cell": {"a": 5.394, "b": 5.397, "c": 7.626, "alpha": 89.7, "beta": 89.85, "gamma": 89.51}, "sites": [["Sr", "2i", 0.2491, 0.2492, 0.0011], ["Ca", "2i", 0.2464, 0.2436, 0.4979], ["Mn", "2i", 0.2483, 0.7505, 0.7462], ["Ti", "2i", 0.2504, 0.7492, 0.255], ["O", "2i", 0.0206, 0.4747, 0.256], ["O", "2i", 0.0219, 0.0157, 0.7736], ["O", "2i", 0.2102, 0.7865, 0.5037], ["O", "2i", 0.2761, 0.7257, 0.9966], ["O", "2i", 0.4731, 0.4809, 0.7128], ["O", "2i", 0.4835, 0.0264, 0.2598]]}}, "ground_state": {"method": "r²SCAN+U", "program": "dft", "energy_above_hull_meV_per_atom": 12, "magnetic_order": "antiferromagnetic"}, "notes_on_the_results": {"notes": ["The shifts of the crystal's sites run from the reference to the crystal, and are measured from the mean of the O atoms. The largest shift in any direction is 0.38 Å, of O.", "The path has a hump, 42% of the way from the crystal to the reference. It may be far smaller or absent on a better path, and another route could be easier. Without the hump, the barrier would be the reference's own height.", "The path has a gap at every point that was calculated.", "The search went on to far references, which take a large shear, or a shift of over 1.2 Å for some atom or 0.56 Å as a root mean square, but any that DFT was given couldn't be relaxed, or changed too far as it relaxed."]}, "run_times": {"this_property": ["r²SCAN+U relaxation, 4 runs (40 atoms, spin-polarised): from 50 s (24 k-points, 5 steps) to 1.9 min (24 k-points, 11 steps) on 16 vCPUs (Intel Xeon), summing to 5.9 min.", "r²SCAN+U single point (40 atoms, 96 k-points, spin-polarised): 82 s on 16 vCPUs (Intel Xeon).", "r²SCAN+U single point with band energies, 2 runs (40 atoms, 96 k-points, spin-polarised): 2.0 min (bands at 69 k-points) and 2.4 min (bands at 15 k-points) on 16 vCPUs (Intel Xeon).", "r²SCAN+U single point with Berry-phase polarisation, 6 runs (40 atoms, 4×4×4 k-mesh, spin-polarised): 25 s to 2.0 min each on 16 vCPUs, summing to 8.0 min.", "Together these used 5.2 vCPU-hours."]}}